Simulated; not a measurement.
{"formula": "Mg", "space_group": "P6_3/mmc", "property": "relaxed structure and ground state", "method": {"name": "vdW-DF3-opt2", "program": "VASP 6.6.1", "in_general": "The crystal is relaxed with density functional theory in VASP, a plane-wave PAW code, using vdW-DF3-opt2, a nonlocal van der Waals functional, with spin. DFT starts from a learned potential's guess (PET-MAD or PET-OMat) where that lies near the starting structure, and from the starting structure too where the guess goes far. A few collinear magnetic orders are tried wherever a moment survives, and the relaxation keeps the starting symmetry unless such an order lowers it. All this is at 0 K, for perfectly ordered crystals, without zero-point energy, spin–orbit coupling or a Hubbard U. VASP gives the energies, forces and stresses, and our own optimiser moves the atoms and the cell, with the stress corrected for the finite cutoff."}, "structure": {"cell": {"a": 3.17, "c": 5.207}, "sites": [["Mg", "2c", "1/3", "2/3", 0.25]], "relaxed_in": "vdW-DF3-opt2", "starting_structure": "a measured one from the Crystallography Open Database", "before_relaxation": {"space_group": "P6_3/mmc", "cell": {"a": 3.209, "c": 5.21}, "sites": [["Mg", "2c", "1/3", "2/3", 0.25]]}}, "values": {"volume_Å3_per_atom": 22.66, "density_g_per_cm3": 1.78, "formation_energy_eV_per_atom": 0.0, "band_gap_eV": 0.0, "magnetic_order": "none"}, "measured": ["Measured at 298 K: a = 3.209 Å and c = 5.210 Å (Straumanis, Journal of Applied Physics, 1949; COD 9012001). The relaxed volume is 2.5% smaller."], "notes_on_the_results": {"notes": ["Relaxed Mg: space group P6_3/mmc, 2 atoms in the primitive cell, 22.66 Å³ per atom, 1.78 g/cm³", "Neighbours: Mg has 12 Mg (6 at 3.17 and 6 at 3.18 Å) [anticuboctahedron].", "Formation energy: 0.000 eV per atom, from hcp Mg (space group P6_3/mmc).", "Magnetism: no moments survive from a start with parallel spins.", "Band gap (vdW-DF3-opt2): none, so it is a metal. The density of states at the Fermi level, averaged over about 0.1 eV, is 0.39 per eV per atom."]}, "run_times": {"this_calculation": ["VASP, vdW-DF3-opt2 single point (2 atoms, 144 k-points, spin-polarised, light settings): 16 s on 16 vCPUs (AMD EPYC).", "The learned potential PET-OMat, finite-difference Hessian to precondition DFT's relaxation, 2 runs (2 atoms): 11 to 12 s each on 4 vCPUs (AMD EPYC).", "VASP, vdW-DF3-opt2 relaxation, 2 runs (2 atoms): 68 s (1,352 k-points, 5 steps) and 82 s (3,179 k-points, 4 steps) on 16 vCPUs (AMD EPYC).", "VASP, vdW-DF3-opt2 single point with band energies (2 atoms, 1,152 k-points, bands at 218 k-points): 30 s on 16 vCPUs (Intel Xeon).", "Together these used 54 vCPU-minutes."]}}